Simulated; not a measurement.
{"formula": "Sr2InTaO6", "space_group": "P2_1/c", "property": "surface energy and band edges", "of": {"face": "(0 1 0)", "termination": "O, with O at 0.11 Å and SrO at 1.18 Å beneath it as cut"}, "method": {"name": "r²SCAN on a slab, with HSE06 for the band edges that are marked so", "program": "dft", "known_error": "In our tests on ten faces, ionisation energies were on average 0.4 eV off in HSE06 and 0.8 in r²SCAN, and up to 1.1 and 1.7 too low (MgO), and seven faces' affinities 0.3 and 0.4 eV off on average, and up to 0.9 and 1.2; the surface energy is untested."}, "notes": ["The band edges are the crystal's own, and leave out the face's states in the gap.", "The cut breaks 12.9 Sr–O (2.66 to 2.78 Å), 4.3 In–O (2.15 Å) and 4.3 Ta–O (1.99 Å) bonds per nm², besides 4.3 Sr–O (3.17 Å) contacts, for the two new faces together.", "The slab is bare and stoichiometric. A learned potential (PET-OMat) chose its cut and starting positions, from which r²SCAN relaxed it, with its middle held. A reconstruction may have been missed.", "The values leave out spin–orbit coupling.", "The remaining notes are on the crystal's structure and ground state.", "In a wide-gap oxide of Ti, V, Nb, Ta, Mo or W, the gap in r²SCAN is typically 0 to 15% below the measured edge of absorption, by our tests."], "caution": "Some of these results are doubtful; see the notes after them.", "structure": {"cell": {"a": 5.735, "b": 5.766, "c": 9.933, "beta": 125.19}, "sites": [["Sr", "4e", 0.2555, 0.0292, 0.7496], ["In", "2a", 0, 0, 0], ["Ta", "2d", 0.5, 0, 0.5], ["O", "4e", 0.1913, 0.0158, 0.2606], ["O", "4e", 0.2623, 0.7064, 0.0352], ["O", "4e", 0.3327, 0.2264, 0.0375]], "relaxed_in": "r²SCAN", "starting_structure": "a measured one from the Crystallography Open Database", "slab": {"atoms": 60, "thickness_A": 17.3, "surface_cell": {"a": 5.74, "b": 8.12, "gamma": 90.1}}}, "values": {"surface_energy_J_per_m2": 1.38, "ionisation_energy_eV": 6.87, "electron_affinity_eV": 2.07, "ionisation_energy_hse06_eV": 7.59, "electron_affinity_hse06_eV": 1.72, "gap_at_face_eV": 3.04, "filled_surface_states_above_valence_top_eV": 0.94, "empty_surface_states_below_conduction_bottom_eV": 0.82, "tensile_surface_stress_averaged_over_directions_N_per_m": 0.7, "outer_atoms_move_out_from_slab_middle_A": {"O": -0.28}}, "ground_state": {"method": "r²SCAN", "program": "dft", "energy_above_hull_meV_per_atom": 0, "magnetic_order": "none"}, "notes_on_the_results": {"notes": ["The surface stress isn't converged with thickness: a thinner slab gives 0.3 N/m."]}, "run_times": {"this_property": ["The learned potential PET-OMat, first guess at the structure, which DFT may not use (20 atoms): 9 s on 4 vCPUs (Intel Xeon).", "The learned potential PET-OMat, screening and relaxations of candidate slabs, 3 runs (at most 128 atoms): from 1.9 min (1 face) to 11 min (14 faces) on 16 vCPUs (AMD EPYC), summing to 14 min.", "r²SCAN single point, 8 runs (cell with vacuum): from 13 s (40 atoms, 9 k-points) to 40 s (60 atoms, 16 k-points) on 16 vCPUs (AMD EPYC), summing to 3.5 min.", "r²SCAN single point, 5 runs: from 11 s (20 atoms, 48 k-points) to 34 s (40 atoms, 6 k-points, cell with vacuum) on 4 vCPUs (AMD EPYC), summing to 1.8 min.", "r²SCAN relaxation in a fixed cell, 6 runs (cell with vacuum): from 19 s (40 atoms, 6 k-points, 6 steps) to 43 s (60 atoms, 6 k-points, 8 steps) on 16 vCPUs (AMD EPYC), summing to 2.9 min.", "r²SCAN single point with band energies, 3 runs (60 atoms, cell with vacuum): from 76 s (12 k-points, bands at 22 k-points) to 1.7 min (16 k-points, bands at 38 k-points) on 16 vCPUs (AMD EPYC), summing to 4.5 min.", "r²SCAN single point with band energies, 2 runs (20 atoms, bands at 1 k-point): 9 s (24 k-points) and 10 s (36 k-points) on 4 vCPUs (AMD EPYC).", "HSE06 single point with band energies (20 atoms, 24 k-points, bands at 6 k-points): 22 s on 16 vCPUs (AMD EPYC).", "HSE06 single point, 3 runs (40 atoms, cell with vacuum): from 53 s to 66 s (both of those: 6 k-points) on 16 vCPUs (AMD EPYC), summing to 3.0 min.", "Together these used 7.8 vCPU-hours.", "These runs were for 3 cuts of its faces together."]}}